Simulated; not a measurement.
{"formula": "AlW2MoO8", "space_group": "P2/c", "property": "magnetic ground state among collinear orders", "method": {"name": "r²SCAN+U (U = 3 eV on W and 2.7 eV on Mo)", "program": "dft", "known_error": "On oxides and halides with a U in our tests, it told rightly whether a magnet has a net moment or is an antiferromagnet in 158 of 184, missed measured ordered moments by 0.3 μB on average, and gave an order to 10 of 11 that really have none. Its competing phases and elements may have used any of our builds. Put on one zero, their energies agreed within 0.13 meV per atom in nine of ten, but about one magnetic run in fifty ended in another state."}, "notes": ["The moments are spins alone, and a site's is that within a sphere whose radius is about 0.4 of its atom's shortest bond. That holds only a third to three quarters of a 4d or 5d ion's spin.", "The values with spin–orbit coupling rest on a further run, with no atom moved and the spins started along c. All the others leave it out.", "The gap in r²SCAN+U may be too narrow, but a U on Mo or W can also open a gap in a crystal that is really a metal.", "The magnetic orders were compared without spin–orbit coupling, which is strong on W, and can change which is lowest."], "caution": "Some of these results are doubtful; see the notes after them.", "structure": {"cell": {"a": 5.115, "b": 5.579, "c": 10.339, "beta": 118.26}, "sites": [["Al", "2e", 0, 0.166, 0.25], ["W", "4g", 0.2576, 0.3404, 0.0026], ["Mo", "2f", 0.5, 0.8625, 0.25], ["O", "4g", 0.1916, 0.3867, 0.6066], ["O", "4g", 0.1984, 0.1351, 0.1392], ["O", "4g", 0.2546, 0.1167, 0.8688], ["O", "4g", 0.3023, 0.3773, 0.3807]], "relaxed_in": "r²SCAN+U (U = 3 eV on W and 2.7 eV on Mo)", "starting_structure": "a calculated one from the Alexandria database"}, "values": {"magnetic_order": "antiferromagnetic", "kind_of_order_is_decided_in_this_method": true, "net_moment_μB_per_formula_unit": 0.0, "site_moments_μB": {"W": [0.38, -0.38], "Mo": [1.67, -1.67]}, "with_spin_orbit": {"sizes_of_spin_moments_μB": {"W": 0.37, "Mo": 1.66}}, "without_it_on_the_same_k_points": {"sizes_of_spin_moments_μB": {"W": 0.38, "Mo": 1.67}}, "list_of_orders": [{"order": "spins opposed in all of the Mo–W pairs at 3.52 Å, none at 3.55 Å and all at 3.68 Å", "energy_meV_per_magnetic_atom": -25}, {"order": "spins opposed in half of the Mo–W pairs at 3.52 Å, all at 3.55 Å and 3/4 at 3.68 Å", "energy_meV_per_magnetic_atom": -9.6}, {"order": "spins opposed in half of the Mo–W pairs at 3.52 Å, half at 3.55 Å and half at 3.68 Å", "energy_meV_per_magnetic_atom": -5.9}, {"order": "spins opposed in none of the Mo–W pairs at 3.52 Å, none at 3.55 Å and half at 3.68 Å", "energy_meV_per_magnetic_atom": -4.6}, {"order": "parallel spins on W and Mo with the smaller W opposed", "energy_meV_per_magnetic_atom": 0}, {"order": "the ground state's order (spins opposed in all of the Mo–W pairs at 3.52 Å, all at 3.55 Å and half at 3.68 Å)", "energy_meV_per_magnetic_atom": 39}]}, "ground_state": {"method": "r²SCAN+U", "program": "dft", "energy_above_hull_meV_per_atom": 66}, "notes_on_the_results": {"notes": ["By their coarse meshes of k-points, the list's energies can be several meV off.", "Spins are opposed in all of the Mo–W pairs at 3.49 Å and in all at 3.56 Å.", "This is the lowest state found from 35 collinear starts. The list's distances and energies, per magnetic atom, are from rougher runs with fewer k-points, on the structure relaxed from parallel spins. With the two compared states relaxed and with the full k-points, this state lies 20 meV per magnetic atom below the state whose large W and Mo spins are parallel. The order that is lowest in the list was relaxed too, and ended clearly higher. The list leaves out further states, from −2.6 up. The atoms that count as magnetic here are half of the W and all of the Mo.", "The electrons with a U may settle in several states, and this is the lowest that a search found in this cell.", "A U works against bonds between atoms of Mo or W, and favours moments in their place. In our tests the U stretched the Mo–Mo pairs of four halides 0.6 to 0.7 Å beyond their measured lengths, which r²SCAN alone missed by 0.2 to 0.3. It stretched two other crystals' by 0.2, and left several as they were. In this crystal, atoms of Mo or W have moments, and their polyhedra share edges or faces. Not all such neighbours really bond. But if these do, their moments, their couplings and the gap may be false, and a form with shorter bonds may be more stable. An oxide may also seem much more stable than it is: of 36 with such moments, the U lowered the energy above the hull in 28, and by over 100 meV per atom in 11."]}}